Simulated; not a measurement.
{"formula": "Zr5TaN6", "space_group": "C2/m", "property": "surface energy and work function", "of": {"face": "(0 0 1)", "termination": "half a plane of Zr, with 3 N at 1.34 Å beneath it as cut"}, "method": {"name": "r²SCAN on a slab", "program": "dft", "known_error": "In our r²SCAN tests, work functions were 0.2 eV too low on average and up to 0.7 (37 faces of 16 crystals), and five elements' mean surface energies within 21% of measurement; compounds' are untested."}, "notes": ["The surface stress is rough: in our test on one face of a metal, it went from 0.8 to 1.9 N/m with the mesh and the thickness.", "The cut leaves half of one plane on each side, and a face that ends in a whole plane can have very different values.", "The cut breaks 37.2 Zr–Zr (3.21 to 3.22 Å), 33.5 Zr–N (2.27 to 2.31 Å) and 11.2 Zr–Ta (3.22 Å) bonds per nm², for the two new faces together.", "The slab is bare and stoichiometric. A learned potential (PET-OMat) chose its cut and starting positions, from which r²SCAN relaxed it. A reconstruction may have been missed, and no other thickness was tried.", "The values leave out spin–orbit coupling."], "structure": {"cell": {"a": 5.569, "b": 9.656, "c": 5.575, "beta": 109.5}, "sites": [["Zr", "2a", 0, 0, 0], ["Zr", "4g", 0, 0.3333, 0], ["Zr", "4h", 0, 0.1659, 0.5], ["Ta", "2d", 0, 0.5, 0.5], ["N", "4i", 0.2548, 0, 0.7477], ["N", "8j", 0.2453, 0.3358, 0.7444]], "relaxed_in": "r²SCAN", "starting_structure": "a calculated one from the Alexandria database", "slab": {"atoms": 48, "thickness_A": 10.5, "surface_cell": {"a": 5.57, "b": 9.66, "gamma": 90.0}}}, "values": {"surface_energy_J_per_m2": 2.62, "work_function_eV": 3.62, "tensile_surface_stress_averaged_over_directions_N_per_m": 0.0, "outer_atoms_move_out_from_slab_middle_A": {"Zr": -0.21}}, "ground_state": {"method": "r²SCAN", "program": "dft", "energy_above_hull_meV_per_atom": 72, "magnetic_order": "none"}, "notes_on_the_results": {"notes": ["Another cut of this face gives 2.6 J/m², as the mean of its two sides."]}, "run_times": {"this_property": ["The learned potential PET-OMat, first guess at the structure, which DFT may not use (12 atoms): 10 s on 4 vCPUs (Intel Xeon).", "The learned potential PET-OMat, screening and relaxations of candidate slabs, 3 runs (at most 112 atoms): from 22 s (1 face) to 4.1 min (17 faces) on 16 vCPUs, summing to 5.4 min.", "r²SCAN relaxation in a fixed cell, 4 runs (cell with vacuum): from 40 s (24 atoms, 49 k-points, 6 steps) to 1.8 min (48 atoms, 28 k-points, 8 steps) on 16 vCPUs, summing to 5.0 min.", "r²SCAN single point, 3 runs: from 1.8 min (12 atoms, 1,392 k-points) to 3.3 min (60 atoms, 54 k-points, cell with vacuum) on 4 vCPUs, summing to 7.2 min.", "r²SCAN single point, 5 runs: from 23 s (12 atoms, 1,300 k-points) to 2.0 min (60 atoms, 48 k-points, cell with vacuum) on 16 vCPUs (Intel Xeon), summing to 5.2 min.", "Together these used 4.7 vCPU-hours.", "These runs were for 4 cuts of its faces together."]}}